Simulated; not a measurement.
{"material": "amorphous SiO₂/largely crystalline HfO₂ with an oxide layer of 50% Lu and 50% Sr", "family": "dipole layers between amorphous silica and largely crystalline hafnia", "design": {"dopant": "Sr", "codopant": "Lu", "share": 50}, "added_cations_1e14_per_cm2": {"Lu": 3.63, "Sr": 3.63}, "method": "Learned potentials made this structure. NEP89 quenched the two films, and PET-MAD relaxed them, and then, with every mass set to 25 u, melted the middle of the stack at 5000 K, held it at 3200 K for 4.5 ps, cooled it to 1400 K in 9 ps and then to 100 K, and relaxed it. r²SCAN at 500 eV (PAW, Γ point, dipole correction) then relaxed it for up to 12 steps, towards 0.12 eV/Å. Atoms tagged 0 stayed where the potentials put them, and those tagged 2 moved as one body. The undoped stacks' and crystalline oxides' values were calculated beforehand in the DFT code, with the same PAW files. A threshold shift is the vacuum step of a blank, which is the same stack with a layer of HfO₂, less this stack's.", "check_against_measurements": "This method missed its check: for six elements, differences between mean shifts were 0.32 V off, where 0.25 was allowed and predicting no change gives 0.44. That supports a large change's direction, and not its size. The other quantities are unchecked. No measured shift was compared for Lu. Measured with Sr alone, in other stacks: the most negative of five caps of unknown dose (Kirsch et al., Applied Physics Letters, 2008), whose shifts were 0.25 to 0.6 V in size (Sivasubramani et al., VLSI Symposium 2007).", "limits": "There is no silicon channel, gate metal or fixed charge, and the layer was put at the interface by hand. The potentials have no explicit long-range electrostatics. PET-MAD's energies favour large dipoles more than r²SCAN's do, so it probably exaggerates differences between layers. The slab's free faces can set its gap. The melt's height is fixed by an assumed volume for each oxide, which the added thickness mostly repeats.", "note": "This is one small glass. Its step scatters from glass to glass by 0.6 to 1.2 V, depending on the layer, so only the mean of many is a prediction. A state's shares are as the DFT code divides it among the atoms, and another division would give other shares.", "zero_of_the_shifts": "The blank only adds HfO₂ to HfO₂, which should shift nothing, yet its vacuum step lies 0.26 ± 0.05 V from that of the stack with no layer, for an unknown cause. So the zero of these shifts is unsure by about that much, and those from the blank were mostly more negative than the measured ones.", "threshold_shift_of_all_cells_V": {"mean": -0.801, "standard_error": 0.08, "cells": 128, "mean_from_the_stack_with_no_layer": -0.537}, "r2SCAN": {"vacuum_step_hafnia_less_silica_eV": -1.605, "slab_gap_eV": 3.566, "highest_filled_state_shares": {"Si": 0.03, "O": 0.95, "Hf": 0.0, "Lu": 0.01, "Sr": 0.01}, "lowest_empty_state_shares": {"Si": 0.0, "O": 0.4, "Hf": 0.6, "Lu": 0.0, "Sr": 0.0}, "threshold_shift_V": -0.261, "largest_force_left_eV_per_angstrom": 0.093, "dopants": {"Lu": {"effective_coordination_number": 5.87, "oxygen_bond_angstrom": 2.227, "share_of_its_oxygens_on_Si": 0.52, "share_of_its_oxygens_on_Hf": 0.65}, "Sr": {"effective_coordination_number": 6.01, "oxygen_bond_angstrom": 2.568, "share_of_its_oxygens_on_Si": 0.83, "share_of_its_oxygens_on_Hf": 0.33}}, "Si_O_Si_bridges": 39, "oxygens_on_one_Si": 18, "O_O_bonds": 0}, "structure_from_the_learned_potentials": {"cell_angstrom": [10.5, 10.5, 29.0], "elements": "Si O O O O Si O Si O O O O O O O O Si O O O O Si Si O Si Si Si Si O O O O O O O O O Si O O O Si Si O O O Si O Si Si Si Si O O Si O O O O O O O Si Si O O Si Si O Si O O O O O O O Hf O O O O O O Hf Hf Hf Hf Hf Hf Hf O O Hf Hf Hf Hf Hf Hf Hf Hf Hf Hf O O O O O Hf O O O Hf O O Hf O O O O O O O O O O O O O Hf O O Hf O O O O O Hf O O O O O Lu O Sr O O O O Sr Sr Lu O O Lu O O Lu O Sr", "tags": "000001100110010111111111100010001000000110111110011101001001010011111110221112121112121112222121111112212212211121221112221222122211222211122112111111111111111111", "positions_angstrom": [[9.438, 1.567, 7.302], [3.667, 6.087, 7.462], [10.252, 8.343, 5.682], [7.912, 2.169, 7.455], [0.241, 3.894, 8.583], [1.882, 5.513, 11.885], [0.172, 2.94, 18.357], [0.986, 3.529, 7.21], [6.335, 0.138, 7.216], [6.475, 4.44, 10.23], [4.115, 3.116, 10.359], [3.45, 8.221, 8.985], [4.907, 9.695, 5.325], [1.621, 2.319, 10.129], [9.073, 8.654, 8.181], [2.419, 3.926, 12.125], [9.987, 4.221, 12.596], [4.578, 2.043, 14.055], [1.262, 5.648, 10.346], [8.91, 3.074, 15.783], [3.007, 6.516, 12.313], [6.316, 6.075, 10.533], [8.234, 4.449, 15.14], [9.628, 4.336, 10.98], [10.374, 5.053, 9.678], [6.342, 1.71, 7.572], [2.511, 9.424, 8.395], [1.383, 8.343, 5.885], [5.547, 10.401, 12.848], [2.467, 2.821, 7.332], [5.47, 8.047, 7.265], [5.261, 2.635, 6.756], [7.178, 1.561, 14.093], [9.355, 0.16, 6.521], [1.267, 4.969, 6.536], [10.402, 2.577, 6.446], [9.43, 6.233, 8.922], [3.481, 10.419, 5.736], [10.253, 1.352, 8.696], [1.835, 10.258, 9.573], [5.058, 6.437, 9.553], [2.72, 5.62, 6.215], [2.748, 4.151, 16.519], [7.359, 7.161, 9.846], [6.062, 1.974, 9.149], [9.107, 9.928, 13.041], [2.816, 2.624, 11.176], [7.583, 8.795, 5.936], [6.082, 9.27, 6.401], [5.738, 2.995, 10.373], [5.612, 9.457, 14.166], [8.832, 7.658, 9.452], [2.229, 6.995, 5.451], [10.434, 0.44, 11.124], [9.071, 9.065, 6.592], [2.196, 9.582, 5.166], [0.643, 0.467, 17.734], [1.453, 8.596, 7.491], [3.56, 4.339, 5.548], [9.407, 8.436, 10.762], [3.37, 10.364, 7.377], [0.833, 8.696, 12.458], [4.518, 7.212, 8.274], [3.714, 2.834, 6.235], [8.887, 5.818, 15.721], [6.255, 6.371, 12.085], [10.114, 9.504, 11.854], [5.838, 1.524, 13.178], [2.861, 1.37, 12.17], [0.764, 0.99, 9.878], [6.64, 4.489, 15.217], [3.457, 1.497, 5.306], [0.246, 9.81, 21.807], [3.75, 2.036, 22.015], [0.122, 8.494, 18.141], [4.261, 8.576, 14.225], [7.165, 0.616, 17.839], [7.249, 0.564, 23.396], [3.603, 3.52, 17.874], [7.245, 9.81, 21.809], [1.874, 2.753, 16.334], [5.461, 3.3, 20.212], [2.067, 3.184, 20.096], [5.497, 6.971, 23.827], [7.119, 4.422, 19.63], [3.748, 0.562, 23.395], [8.932, 2.018, 17.639], [7.529, 10.015, 19.595], [0.414, 9.734, 16.131], [1.997, 8.401, 22.292], [8.998, 3.154, 22.311], [8.996, 4.528, 23.781], [1.999, 1.714, 23.831], [7.524, 9.702, 16.246], [5.498, 8.401, 22.291], [0.212, 9.902, 19.628], [2.028, 1.863, 18.304], [3.509, 9.719, 19.652], [5.811, 7.392, 18.498], [3.756, 4.459, 19.736], [1.728, 7.131, 18.251], [7.247, 5.82, 23.406], [3.747, 5.821, 23.406], [5.585, 9.016, 19.936], [8.997, 6.97, 23.827], [5.496, 9.775, 23.758], [5.445, 7.546, 16.623], [1.995, 4.528, 23.78], [5.498, 3.152, 22.312], [3.684, 8.067, 18.424], [7.451, 3.265, 18.072], [3.58, 0.337, 17.953], [0.247, 5.82, 23.405], [5.585, 10.317, 15.624], [3.745, 4.56, 21.826], [0.248, 0.564, 23.395], [8.979, 3.79, 20.233], [7.494, 6.158, 18.701], [8.669, 4.532, 13.501], [0.246, 4.562, 21.825], [5.497, 4.529, 23.78], [7.248, 4.562, 21.825], [2.187, 5.738, 19.726], [0.248, 2.039, 22.016], [9.0, 9.773, 23.76], [1.996, 6.97, 23.825], [2.202, 5.582, 17.005], [3.748, 7.284, 22.01], [0.246, 7.284, 22.008], [8.998, 8.399, 22.292], [9.045, 0.535, 16.109], [10.467, 5.965, 18.55], [1.999, 3.153, 22.312], [8.998, 1.713, 23.833], [7.247, 7.283, 22.009], [7.249, 2.038, 22.017], [9.135, 0.765, 19.481], [7.506, 8.638, 18.009], [0.359, 4.437, 19.699], [5.5, 1.713, 23.834], [1.998, 9.775, 23.76], [5.198, 5.768, 19.477], [8.985, 8.767, 20.209], [3.743, 9.809, 21.807], [9.017, 6.995, 17.446], [0.516, 5.488, 12.848], [5.697, 2.51, 16.192], [1.948, 0.558, 19.926], [6.988, 8.671, 14.451], [1.877, 8.524, 20.102], [1.912, 8.407, 16.375], [8.856, 7.33, 13.596], [3.076, 8.956, 12.014], [9.331, 1.34, 14.049], [0.989, 0.561, 14.768], [6.137, 2.286, 11.775], [2.351, 2.324, 14.073], [3.516, 4.211, 15.13], [9.252, 8.545, 15.847], [3.911, 9.036, 16.401], [0.12, 2.834, 13.142], [4.923, 5.975, 14.051]]}, "structure_after_r2SCAN": {"cell_angstrom": [10.5, 10.5, 29.0], "elements": "Si O O O O Si O Si O O O O O O O O Si O O O O Si Si O Si Si Si Si O O O O O O O O O Si O O O Si Si O O O Si O Si Si Si Si O O Si O O O O O O O Si Si O O Si Si O Si O O O O O O O Hf O O O O O O Hf Hf Hf Hf Hf Hf Hf O O Hf Hf Hf Hf Hf Hf Hf Hf Hf Hf O O O O O Hf O O O Hf O O Hf O O O O O O O O O O O O O Hf O O Hf O O O O O Hf O O O O O Lu O Sr O O O O Sr Sr Lu O O Lu O O Lu O Sr", "tags": "000001100110010111111111100010001000000110111110011101001001010011111110221112121112121112222121111112212212211121221112221222122211222211122112111111111111111111", "positions_angstrom": [[9.438, 1.567, 7.302], [3.667, 6.087, 7.462], [10.252, 8.343, 5.682], [7.912, 2.169, 7.455], [0.241, 3.894, 8.583], [1.835, 5.483, 11.811], [-0.128, 2.956, 18.058], [0.986, 3.529, 7.21], [6.335, 0.138, 7.216], [6.489, 4.423, 10.22], [4.166, 3.098, 10.372], [3.45, 8.221, 8.985], [4.907, 9.695, 5.325], [1.655, 2.312, 9.996], [9.073, 8.654, 8.181], [2.35, 3.893, 12.009], [9.914, 4.254, 12.483], [4.468, 2.045, 13.898], [1.239, 5.672, 10.279], [8.718, 3.12, 15.509], [2.979, 6.472, 12.196], [6.314, 6.057, 10.497], [7.968, 4.442, 14.869], [9.577, 4.347, 10.881], [10.364, 5.064, 9.629], [6.342, 1.71, 7.572], [2.511, 9.424, 8.395], [1.383, 8.343, 5.885], [5.302, 10.38, 12.623], [2.467, 2.821, 7.332], [5.47, 8.047, 7.265], [5.261, 2.635, 6.756], [6.997, 1.194, 14.142], [9.355, 0.16, 6.521], [1.267, 4.969, 6.536], [10.402, 2.577, 6.446], [9.43, 6.233, 8.922], [3.481, 10.419, 5.736], [10.253, 1.352, 8.696], [1.814, 10.23, 9.576], [5.036, 6.421, 9.554], [2.72, 5.62, 6.215], [2.462, 4.188, 16.233], [7.331, 7.135, 9.774], [6.08, 1.944, 9.159], [8.966, 9.954, 12.929], [2.812, 2.605, 11.08], [7.583, 8.795, 5.936], [6.082, 9.27, 6.401], [5.783, 2.968, 10.384], [5.285, 9.394, 13.91], [8.805, 7.647, 9.421], [2.229, 6.995, 5.451], [10.404, 0.449, 11.098], [9.071, 9.065, 6.592], [2.196, 9.582, 5.166], [0.471, 0.438, 17.446], [1.453, 8.596, 7.491], [3.56, 4.339, 5.548], [9.335, 8.418, 10.749], [3.37, 10.364, 7.377], [0.76, 8.71, 12.427], [4.518, 7.212, 8.274], [3.714, 2.834, 6.235], [8.483, 5.868, 15.433], [6.304, 6.392, 12.046], [10.048, 9.51, 11.818], [5.721, 1.432, 13.104], [2.774, 1.325, 12.032], [0.765, 0.99, 9.867], [6.386, 4.319, 14.885], [3.457, 1.497, 5.306], [-0.106, 9.904, 21.439], [3.399, 2.13, 21.647], [-0.24, 8.548, 17.797], [3.95, 8.511, 13.919], [6.86, 0.75, 17.447], [6.898, 0.658, 23.027], [3.34, 3.571, 17.57], [6.893, 9.904, 21.44], [1.584, 2.798, 16.066], [5.108, 3.384, 19.85], [1.746, 3.274, 19.756], [5.145, 7.064, 23.458], [6.761, 4.523, 19.283], [3.397, 0.656, 23.026], [8.604, 2.125, 17.366], [7.172, 10.056, 19.18], [0.119, 9.736, 15.834], [1.646, 8.495, 21.923], [8.646, 3.248, 21.943], [8.644, 4.622, 23.412], [1.647, 1.808, 23.463], [7.273, 9.942, 15.768], [5.146, 8.494, 21.923], [-0.109, 9.972, 19.273], [1.742, 1.901, 18.012], [3.186, 9.786, 19.301], [5.447, 7.429, 18.111], [3.408, 4.579, 19.386], [1.356, 7.18, 17.923], [6.895, 5.914, 23.037], [3.395, 5.915, 23.037], [5.249, 9.081, 19.595], [8.645, 7.063, 23.458], [5.144, 9.869, 23.39], [4.924, 7.275, 16.278], [1.644, 4.622, 23.412], [5.147, 3.246, 21.944], [3.341, 8.123, 18.108], [7.104, 3.385, 17.724], [3.294, 0.407, 17.631], [-0.105, 5.914, 23.036], [5.187, 10.22, 15.371], [3.394, 4.654, 21.458], [-0.103, 0.658, 23.026], [8.629, 3.856, 19.859], [7.138, 6.248, 18.345], [8.526, 4.51, 13.276], [-0.105, 4.656, 21.456], [5.145, 4.623, 23.411], [6.896, 4.656, 21.457], [1.813, 5.818, 19.416], [-0.104, 2.133, 21.647], [8.649, 9.867, 23.391], [1.644, 7.064, 23.456], [1.912, 5.605, 16.728], [3.396, 7.378, 21.641], [-0.105, 7.377, 21.639], [8.646, 8.493, 21.923], [8.919, 0.624, 15.918], [10.107, 6.001, 18.149], [1.648, 3.247, 21.943], [8.647, 1.806, 23.465], [6.895, 7.377, 21.64], [6.898, 2.132, 21.648], [8.806, 0.806, 19.105], [7.041, 8.751, 17.533], [0.015, 4.502, 19.33], [5.149, 1.807, 23.465], [1.647, 9.869, 23.391], [4.877, 5.872, 19.217], [8.614, 8.824, 19.816], [3.391, 9.903, 21.438], [8.636, 7.12, 17.104], [0.465, 5.482, 12.763], [5.318, 2.507, 16.108], [1.639, 0.632, 19.65], [6.662, 8.63, 14.197], [1.522, 8.594, 19.741], [1.557, 8.347, 16.054], [8.459, 7.32, 13.276], [2.945, 8.87, 11.725], [9.239, 1.402, 13.869], [0.784, 0.587, 14.528], [6.226, 2.26, 11.788], [2.19, 2.317, 13.883], [3.258, 4.21, 14.863], [8.918, 8.642, 15.502], [3.55, 8.938, 16.06], [0.05, 2.865, 13.002], [4.758, 5.963, 13.936]]}, "run_times": ["melt and quench of 2 cells with the learned potential PET-MAD, 64 runs (162 atoms): 1,963 to 6,374 s each on 4 vCPUs (AMD EPYC, Intel Xeon).", "r²SCAN relaxation, 128 runs (162 atoms): 132 to 959 s each on 16 vCPUs (AMD EPYC, Intel Xeon).", "HSE06 single point, 4 runs (162 atoms): 443 to 1,154 s each on 16 vCPUs (AMD EPYC, Intel Xeon)."]}